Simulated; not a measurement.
{"material": "amorphous Ge₄₉Se₃₉S₁₂", "family": "selector and phase-change alloys", "design": {"base": "Ge", "second": "S", "second_percent": 12, "third": "Se", "third_percent": 39, "fourth": null, "fourth_percent": 0}, "nominal_atomic_percent": {"Ge": 49.0, "S": 12.0, "Se": 39.0}, "method": "One cell of this glass, which learned potentials quenched from the melt and DFT then relaxed. One cell's values scatter about the glass's. The melts were cooled under a load, which was chosen to bring six trial glasses near their measured densities. So fast a quench leaves more disorder than a real glass has, and the composition may really crystallise or unmix. VASP then calculated the cells in r²SCAN+rVV10 at one k-point, without spin. A cell counts as relaxed if no force is over 0.15 eV/Å. A learned potential proposes how the ions follow a strain or a field, and directions in which it slides are pinned. That can leave one cell's modulus a fifth too high. The moduli are Voigt's averages, an upper bound. Neighbours are counted within 0.4 Å of the sum of their covalent radii but not across four-membered rings, and their means are over the atoms. The mean bond length averages each kind of bond's median. The formation energy is from the elements' crystals and molecules, whose runs had their own cutoff and k-meshes, with no correction. The electrons' responses are plain r²SCAN's. The spectrum is of independent electrons on a finer mesh, with the empty bands raised by HSE06's shift. Tauc's line is fitted where α is 100,000 to 400,000 per cm. The index is at 1550 nm, from that spectrum alone. The index leaves out the defects' absorption, below the Tauc gap or under 0.25 eV in r²SCAN. A nearly gapless cell's index can be a fifth from the others'.", "check_against_measurements": {"summary": "Against measurements on chalcogenide films and glasses, this method's mean error, and its root-mean-square error in a change, were: density 3% low and 4% (32 cases, and 1 with no value); Young's modulus 14% low and 20% (32 cases); index 7% high and 11% (18 cases); dielectric constant κ 4% high and 24% (8 cases, and 2 with no value); Tauc gap 22% low and 29% (27 cases). Over amorphous materials of all sorts, they were 1% high and 2% for 50 bond lengths, and 1% high and 13% for 53 coordination numbers. Between like materials the Tauc gap did no better than predicting no change. There were too few cases to judge dielectric constant κ. No formation energy or thermal conductivity was compared.", "properties": {"density": {"bar": "met", "least_change_taken_as_resolved": "10%"}, "Young's modulus": {"bar": "missed, with an error in a change of 20%, against a bar of 13% and 44% for predicting no change", "least_change_taken_as_resolved": "22%"}, "refractive index": {"bar": "missed, with an error in a change of 11%, against a bar of 3.5% and 22% for predicting no change", "least_change_taken_as_resolved": "13%"}, "mean bond length": {"bar": "missed, with an error in a change of 2.7% among films, against a bar of 2% and 22% for predicting no change", "least_change_taken_as_resolved": "4%"}, "mean coordination number": {"bar": "missed, with an error in a change of 13% (15% among films), against a bar of 10% and 69% for predicting no change", "least_change_taken_as_resolved": "17%"}}, "failed": {"Tauc gap, between like materials": "an error in a change of 29%, against a bar of 9% and 24% for predicting no change"}}, "atoms_in_the_cell": {"Ge": 49, "S": 12, "Se": 39}, "density_g_per_cm3": 4.446, "youngs_modulus_gpa": 26.295, "mean_coordination": 2.92, "mean_bond_length_angstrom": 2.451, "formation_energy_ev_per_atom": -0.135, "bulk_modulus_gpa": 20.381, "shear_modulus_gpa": 10.232, "failures": [], "structure_from_the_learned_potential": {"cubic_cell_side_angstrom": 13.75, "positions_angstrom": {"Ge": [[3.584, 8.778, 3.645], [4.326, 10.993, 8.048], [0.193, 3.619, 0.015], [5.0, 3.174, 0.792], [2.19, 1.346, 10.413], [1.27, 9.021, 13.637], [12.794, 2.855, 3.397], [11.792, 2.7, 10.737], [10.204, 8.157, 9.471], [4.379, 13.246, 7.184], [8.204, 7.79, 2.296], [6.631, 13.04, 6.215], [8.846, 3.38, 5.278], [9.611, 4.79, 8.709], [6.661, 0.822, 11.267], [2.11, 4.633, 3.194], [12.027, 11.156, 6.933], [12.423, 3.342, 7.288], [3.993, 11.952, 11.722], [6.095, 6.548, 1.816], [10.226, 11.39, 0.918], [4.579, 9.91, 5.732], [10.561, 7.612, 5.625], [11.556, 1.353, 13.492], [8.671, 10.286, 2.626], [2.576, 11.063, 9.837], [4.378, 6.833, 8.657], [9.682, 1.014, 6.054], [4.914, 11.069, 0.174], [9.529, 13.658, 13.739], [7.46, 13.032, 2.794], [8.339, 10.352, 11.451], [10.771, 5.934, 3.205], [5.789, 0.83, 0.074], [4.29, 1.882, 4.423], [12.955, 0.241, 5.021], [1.631, 9.289, 6.68], [6.467, 4.056, 9.848], [3.123, 9.793, 1.403], [13.398, 10.298, 3.136], [1.18, 8.912, 10.105], [1.455, 1.938, 5.807], [9.744, 11.225, 5.847], [5.561, 4.671, 12.713], [0.634, 12.637, 0.155], [4.098, 1.505, 8.546], [6.315, 9.428, 8.605], [11.477, 7.896, 13.139], [12.48, 9.348, 9.448]], "S": [[7.045, 0.797, 4.559], [4.908, 8.438, 10.179], [1.961, 2.253, 3.538], [12.07, 11.524, 9.182], [11.083, 6.091, 9.694], [10.552, 4.558, 6.637], [9.306, 8.638, 7.453], [13.285, 1.635, 1.175], [4.541, 6.751, 3.424], [8.642, 8.042, 11.039], [0.041, 11.97, 5.778], [0.652, 10.796, 12.463]], "Se": [[11.169, 3.679, 12.836], [3.578, 3.065, 6.707], [1.562, 7.404, 11.914], [1.409, 13.069, 9.231], [12.315, 12.192, 1.781], [10.233, 3.468, 3.182], [13.477, 4.934, 2.126], [0.166, 4.227, 5.768], [8.619, 13.24, 7.617], [11.936, 0.984, 7.26], [1.469, 8.075, 4.518], [5.027, 12.947, 1.808], [1.852, 11.637, 2.211], [8.093, 1.303, 1.278], [9.777, 6.577, 0.875], [5.861, 12.382, 10.323], [7.417, 5.598, 8.306], [12.866, 8.842, 7.059], [7.713, 4.058, 11.843], [2.819, 4.176, 0.852], [6.507, 1.992, 8.669], [8.961, 13.662, 11.454], [13.443, 3.752, 9.392], [10.729, 10.297, 12.614], [12.618, 0.609, 11.464], [3.337, 13.422, 5.072], [1.82, 7.34, 8.337], [6.505, 4.229, 2.32], [4.292, 4.497, 10.67], [9.732, 2.563, 9.516], [13.186, 8.342, 1.272], [10.485, 13.264, 4.349], [10.732, 9.602, 4.045], [5.428, 6.95, 13.332], [5.614, 7.928, 6.606], [7.089, 10.121, 13.737], [8.499, 6.608, 4.405], [3.172, 0.307, 12.491], [6.681, 10.939, 5.039]]}}, "structure_relaxed_by_dft": {"cubic_cell_side_angstrom": 13.792, "positions_angstrom": {"Ge": [[3.624, 8.782, 3.708], [4.459, 11.045, 8.166], [0.289, 3.667, 0.154], [5.105, 3.134, 0.757], [2.133, 1.355, 10.357], [1.215, 9.049, 13.697], [13.057, 2.888, 3.673], [11.853, 2.684, 10.748], [10.285, 8.2, 9.429], [4.424, 13.33, 7.354], [8.187, 7.793, 2.245], [6.639, 13.121, 6.304], [8.858, 3.34, 5.277], [9.713, 4.791, 8.694], [6.691, 0.899, 11.397], [2.306, 4.304, 3.372], [11.953, 11.151, 6.826], [12.521, 3.352, 7.217], [3.966, 12.08, 11.785], [6.065, 6.537, 1.898], [10.152, 11.5, 0.977], [4.552, 9.967, 5.832], [10.574, 7.631, 5.6], [11.626, 1.429, 13.604], [8.55, 10.307, 2.584], [2.647, 11.122, 9.892], [4.394, 6.957, 8.702], [9.836, 1.04, 6.118], [4.84, 11.104, 0.169], [9.592, 0.002, 0.072], [7.266, 12.99, 2.852], [8.375, 10.497, 11.429], [10.74, 5.921, 3.2], [5.944, 0.811, 0.132], [4.391, 1.597, 4.268], [12.653, 13.639, 4.101], [1.538, 9.43, 6.609], [6.572, 4.11, 9.887], [3.107, 9.725, 1.434], [13.412, 10.106, 3.272], [1.211, 9.028, 10.097], [1.669, 1.891, 6.044], [9.616, 11.134, 5.883], [5.602, 4.724, 12.757], [0.761, 12.701, 0.354], [4.198, 1.701, 8.496], [6.434, 9.532, 8.762], [11.349, 7.925, 13.11], [12.54, 9.439, 9.429]], "S": [[6.827, 0.839, 4.613], [4.954, 8.534, 10.281], [1.691, 1.997, 3.678], [12.089, 11.607, 9.061], [11.213, 6.145, 9.599], [10.594, 4.529, 6.6], [9.34, 8.688, 7.42], [13.309, 1.683, 1.267], [4.541, 6.736, 3.536], [8.776, 8.127, 11.039], [13.61, 11.977, 5.467], [0.714, 10.932, 12.616]], "Se": [[11.241, 3.708, 12.835], [3.948, 3.049, 6.409], [1.578, 7.515, 11.905], [1.483, 13.101, 9.164], [12.358, 12.101, 1.868], [10.279, 3.463, 3.228], [13.765, 4.945, 2.347], [0.336, 4.36, 5.885], [8.69, 13.277, 7.635], [12.128, 1.011, 6.964], [1.479, 8.034, 4.555], [4.86, 13.013, 1.778], [1.857, 11.532, 2.385], [8.1, 1.306, 1.391], [9.706, 6.522, 0.81], [5.846, 12.548, 10.383], [7.534, 5.635, 8.3], [12.863, 8.839, 7.048], [7.796, 4.258, 11.906], [2.865, 3.933, 0.946], [6.641, 2.039, 8.711], [8.986, 13.721, 11.585], [13.494, 3.712, 9.365], [10.69, 10.403, 12.701], [12.663, 0.614, 11.567], [3.29, 13.392, 5.264], [1.874, 7.496, 8.31], [6.477, 4.214, 2.391], [4.37, 4.541, 10.697], [9.773, 2.571, 9.559], [13.124, 8.337, 1.191], [10.172, 13.219, 4.3], [10.674, 9.614, 3.978], [5.277, 6.96, 13.492], [5.74, 8.048, 6.725], [7.083, 10.339, 13.76], [8.505, 6.644, 4.389], [3.126, 0.424, 12.44], [6.571, 11.073, 4.948]]}}, "run_times": ["melt and quench on a learned NEP in LAMMPS, and an anneal on PET-MAD-S 1.6, 6 runs (100 atoms): 925 to 1,633 s each on 4 vCPUs (AMD EPYC).", "r²SCAN+rVV10 relaxation in VASP, 6 runs (100 atoms): 623 to 1,367 s each on 16 vCPUs (AMD EPYC, Intel Xeon).", "r²SCAN response to a field in VASP, 4 runs (100 atoms): 2,146 to 3,378 s each on 16 vCPUs (AMD EPYC).", "r²SCAN+rVV10 force constants in VASP, 4 runs (100 atoms): 416 to 755 s each on 16 vCPUs (AMD EPYC, Intel Xeon).", "r²SCAN+rVV10 elastic constants in VASP, 6 runs (100 atoms): 882 to 4,423 s each on 16 vCPUs (AMD EPYC).", "HSE06 levels in VASP, 4 runs (100 atoms): 154 to 251 s each on 16 vCPUs (AMD EPYC).", "r²SCAN optical spectrum in VASP, 4 runs (100 atoms): 363 to 701 s each on 16 vCPUs (AMD EPYC, Intel Xeon)."]}